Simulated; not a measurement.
{"formula": "Gd3YO6", "space_group": "Cmc2_1", "property": "effective masses", "method": {"name": "r²SCAN without spin–orbit coupling or phonons, as the bare bands' conductivity masses, averaged over each edge's carriers at 300 K", "program": "The DFT code and BoltzTraP2 26.3.1", "known_error": "We have no test on magnets or on bands as narrow as its electrons' and holes', whose masses depend strongly on the functional, and whose real carriers often hop as small polarons."}, "notes": ["A carrier's mass is the harmonic mean over directions.", "The distance to the next band is the least at one k-point, among the states within 0.1 eV of the edge.", "The masses are averaged over magnetic domains.", "Spin–orbit coupling on its heavy atoms can change the masses markedly.", "The moments are held in their order, which a real crystal may have lost at 300 K. Another order, even of nearly the same energy, can halve or double a heavy mass.", "Coordinates of k are in the reciprocal axes of the conventional cell.", "The remaining notes are on the crystal's structure and ground state.", "The gap in r²SCAN is typically 20 to 30% too narrow, by our tests.", "r²SCAN can choose the wrong magnetic order, or give one to a crystal that really has none."], "caution": "Some of these results are doubtful; see the notes after them.", "values": {"electron_mass_mₑ": 4.0, "electron_masses_by_direction_mₑ": {"along c": 3.0, "along a": 4.2, "along b": 6.1}, "electron_density_of_states_mass_mₑ": 3.3, "effective_density_of_conduction_states_at_300_K_per_cm3": 1.5e+20, "conduction_bottom_at": "Γ", "distance_to_the_next_conduction_band_of_its_spin_eV": 0.05, "hole_mass_mₑ": 3.4, "hole_masses_by_direction_mₑ": {"along a": 2.9, "along c": 3.5, "along b": 4.1}, "hole_density_of_states_mass_mₑ": 3.0, "effective_density_of_valence_states_at_300_K_per_cm3": 1.3e+20, "valence_top_at": "zone-boundary point k = (0, 1, 0)", "distance_to_the_next_valence_band_of_its_spin_eV": 0.04}, "structure": {"cell": {"a": 9.054, "b": 11.255, "c": 5.751}, "sites": [["Gd", "4a", 0, 0.1023, 0], ["Gd", "8b", 0.2008, 0.3876, 0.0547], ["Y", "4a", 0, 0.3372, 0.567], ["O", "4a", 0, 0.2774, 0.2086], ["O", "4a", 0, 0.484, 0.8416], ["O", "8b", 0.1609, 0.2411, 0.7661], ["O", "8b", 0.162, 0.0173, 0.273]], "relaxed_in": "r²SCAN", "starting_structure": "a calculated one from the Alexandria database"}, "ground_state": {"method": "r²SCAN", "program": "dft", "energy_above_hull_meV_per_atom": 82, "magnetic_order": "antiferromagnetic", "kind_of_order_is_decided_in_this_method": false}, "notes_on_the_results": {"notes": ["The conduction bottom may be gadolinium's empty 4f level, as it chiefly was in 13 of the 29 crystals with Gd and a gap over 4 eV whose edges we analysed. The electrons' masses then depend strongly on where that level falls, and in one repeat a second code's was nearly three times as heavy.", "The remaining notes are on the crystal's structure and ground state.", "Another structure of this formula, one from the Materials Project in space group R-3, lies 67 meV per atom below the crystal.", "The magnetic order is undecided, since the lowest states are too close to rank with confidence."]}, "run_times": {"this_property": ["r²SCAN single point with band energies, 5 runs (20 atoms, 128 k-points, spin-polarised): from 84 s (bands at 98 k-points) to 2.9 min (bands at 320 k-points) on 16 vCPUs (AMD EPYC), summing to 11 min.", "BoltzTraP2, band interpolation and Boltzmann transport (20 atoms, 20 bands, 625 irreducible k-points): 14 s on 4 vCPUs (AMD EPYC).", "Together these used 2.9 vCPU-hours."]}}